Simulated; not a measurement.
{"material": "Hf₂Cu on Si(111)", "family": "metallic compounds on silicon and germanium", "design": {"semiconductor": "Si", "face": "(111)", "contact": "Hf2Cu"}, "name": "Hf₂Cu on Si(111)", "semiconductor": "Si", "semiconductor_face": "(111)", "contact": "Hf2Cu", "contact_structure": "relaxed from COD 1524980", "contact_space_group": "I4/mmm", "spin": "none, so any magnetic order is left out", "terminating_element": null, "segregated_element": null, "method": "Periodic cells of alternating semiconductor and contact, each with two interfaces and its own orientation of the contact, which takes the strain. The learned potential PET-MAD chose each cell's endings and arrangement. Our DFT code then relaxed all but the semiconductor's middle in r²SCAN (PAW, 480 eV). A barrier joins r²SCAN's Fermi level to the bulk's HSE06 band edges through the electrostatic potential in that middle, with spin–orbit coupling in the valence edge. It and the interface energy are means of the cell's two interfaces. The interface energy is against the bulk semiconductor and the strained contact, whose strain energy is the learned potential's, at the chemical potentials given, which are in the middle of any range that is left free, and against the pure element for any added atoms. That with no reservoir has each cell at the potentials that favour it least, of those that the two crystals allow. A relaxation has settled once its forces are under 0.12 eV/Å and the next step promises under 0.03 eV, or once they are under 0.35 eV/Å and two steps have gained under 0.03 eV.", "check_against_measurements": {"summary": "This method failed its comparison with measurements on such contacts. Against published barriers of 12 compound contacts on Si and Ge, half of them sputtered nitrides and most with one reading, it was 0.30 eV off (root mean square). The difference between two contacts was 0.36 eV off, which is worse than the 0.26 eV of predicting none, and had the right sign in only 7 of 18 pairs that differ by 0.2 eV or more. Three of the nitrides, including the worst miss, had an amorphous layer at the interface, which the calculation lacks, but it fails without them too. SiGe and interface energies are unchecked. So these values are this method's, and aren't known to be a real contact's.", "properties": {}}, "notes": ["every interface is clean and at 0 K; the search lets the outer 3 to 4 Å of each crystal mix, which for a reactive metal can take up most or all of the contact, as that may be only 11 Å thick", "the search is short and can miss the lowest arrangement, and the barriers have no image lowering or band bending", "the k-mesh is shifted to leave out the zone's centre, so states at a band's very edge aren't sampled; a negative barrier means that the Fermi level lies in the band, and its size is rough", "VASP supplied the band edges' small steps from the k-mesh to the true extrema, and the spin–orbit shift"], "caution": "Some of these results are doubtful; see the notes after them.", "electron_barrier_eV": 0.24, "hole_barrier_eV": 0.88, "hse06_band_gap_eV": 1.12, "interface_energy_J_per_m2": -0.16, "interface_energy_with_no_reservoir_J_per_m2": -0.02, "values_are": "means over the cells", "cells_without_a_result": 0, "barrier_standard_error_eV": 0.08, "barrier_standard_error_is": "from the 0.14 eV by which such a contact's cells usually scatter", "chemical_potentials_against_the_elements_eV": {"Si": 0.0, "Hf": -0.12, "Cu": -0.23}, "cells": [{"contact_face": "(001)", "contact_strains_percent": [6.6, 5.5], "area_angstrom2": 89.7, "formula": "Cu17Hf46Si97", "electron_barrier_eV": 0.27, "hole_barrier_eV": 0.85, "interface_energy_J_per_m2": -0.46, "depth_of_the_deepest_atom_whose_bonding_differs_from_the_bulks_angstrom": 4.0, "k_mesh": [4, 2, 1], "largest_force_eV_per_angstrom": 0.075, "relaxation_settled": true, "thickest_mixed_layer_angstrom": 2.4, "contact_atoms": 63, "contact_atoms_over_3.6_angstrom_from_the_semiconductors": 27, "structure_from_the_learned_potential": {"lattice_angstrom": [[0.0, 6.662, 0.0], [-13.463, -3.331, 0.0], [-0.042, -1.612, 34.502]], "species": ["Hf", "Hf", "Hf", "Hf", "Hf", "Hf", "Hf", "Hf", "Si", "Si", "Si", "Si", "Hf", "Hf", "Hf", "Si", "Hf", "Si", "Hf", "Hf", "Hf", "Si", "Si", "Si", "Si", "Si", "Si", "Si", "Si", "Si", "Si", "Si", "Si", "Si", "Si", "Si", "Si", "Si", "Si", "Si", "Si", "Si", "Si", "Si", "Si", "Si", "Si", "Si", "Si", "Si", "Si", "Si", "Si", "Si", "Si", "Si", "Si", "Si", "Si", "Si", "Si", "Si", "Si", "Si", "Si", "Si", "Si", "Si", "Si", "Si", "Si", "Si", "Si", "Si", "Si", "Si", "Si", "Si", "Si", "Si", "Si", "Si", "Si", "Si", "Si", "Si", "Si", "Si", "Si", "Si", "Si", "Si", "Si", "Si", "Si", "Si", "Si", "Si", "Si", "Si", "Si", "Si", "Si", "Si", "Si", "Hf", "Hf", "Hf", "Cu", "Si", "Si", "Si", "Hf", "Hf", "Hf", "Hf", "Si", "Si", "Si", "Si", "Hf", "Hf", "Hf", "Hf", "Hf", "Hf", "Hf", "Hf", "Cu", "Cu", "Cu", "Cu", "Cu", "Cu", "Cu", "Cu", "Hf", "Hf", "Hf", "Hf", "Hf", "Hf", "Hf", "Hf", "Hf", "Hf", "Hf", "Hf", "Hf", "Hf", "Hf", "Hf", "Cu", "Cu", "Cu", "Cu", "Cu", "Cu", "Cu", "Cu"], "cartesian_positions_angstrom": [[-7.834, -0.922, -13.189], [-0.421, 6.36, -12.969], [-10.994, 2.262, -12.927], [-11.148, -0.805, -13.143], [-3.826, 2.788, -12.895], [-4.461, -0.348, -12.805], [-0.676, 2.754, -12.617], [-7.672, 2.112, -12.416], [-5.933, 4.087, -11.978], [-9.561, -2.394, -11.856], [-2.253, 4.888, -11.789], [-6.646, -0.154, -10.966], [-12.809, 1.363, -10.582], [-12.17, -2.22, -10.726], [-9.509, -0.038, -10.64], [-2.53, 2.986, -10.484], [-1.942, 0.489, -10.444], [-9.942, 2.508, -10.404], [-5.111, 1.861, -10.28], [-4.357, 4.948, -10.028], [-7.649, 4.205, -9.954], [-11.514, -0.083, -8.487], [-13.435, 3.318, -8.424], [-7.714, -0.021, -8.426], [-3.782, 0.202, -8.262], [-1.943, 3.41, -8.233], [-9.676, 3.25, -8.162], [-5.759, 3.429, -8.127], [-13.397, 1.119, -7.553], [-11.584, -2.218, -7.477], [-9.638, 1.001, -7.476], [-1.841, 1.172, -7.456], [-5.805, 1.15, -7.493], [-3.824, 4.588, -7.387], [-7.752, 4.486, -7.374], [-7.693, 4.442, -5.104], [-3.846, 4.442, -5.104], [-5.77, 1.11, -5.104], [0.0, 4.442, -5.104], [-1.923, 1.11, -5.104], [-9.616, 1.11, -5.104], [-11.539, -2.221, -5.104], [-5.77, -1.11, -4.318], [-1.923, 5.552, -4.318], [-3.846, 2.221, -4.318], [-11.539, 2.221, -4.318], [0.0, 2.221, -4.318], [-7.693, 2.221, -4.318], [-9.616, -1.11, -4.318], [-5.77, -1.11, -1.963], [-1.923, 5.552, -1.963], [-3.846, 2.221, -1.963], [-11.539, 2.221, -1.963], [0.0, 2.221, -1.963], [-7.693, 2.221, -1.963], [-9.616, -1.11, -1.963], [-3.846, 0.0, -1.178], [0.0, 6.662, -1.178], [-1.923, 3.331, -1.178], [-9.616, 3.331, -1.178], [-11.539, 0.0, -1.178], [-5.77, 3.331, -1.178], [-7.693, 0.0, -1.178], [-3.846, 0.0, 1.178], [0.0, 6.662, 1.178], [-1.923, 3.331, 1.178], [-9.616, 3.331, 1.178], [-11.539, 0.0, 1.178], [-5.77, 3.331, 1.178], [-7.693, 0.0, 1.178], [-1.923, 1.11, 1.963], [-11.539, -2.221, 1.963], [0.0, 4.442, 1.963], [-7.693, 4.442, 1.963], [-9.616, 1.11, 1.963], [-3.846, 4.442, 1.963], [-5.77, 1.11, 1.963], [-1.923, 1.11, 4.318], [-11.539, -2.221, 4.318], [0.0, 4.442, 4.318], [-7.693, 4.442, 4.318], [-9.616, 1.11, 4.318], [-3.846, 4.442, 4.318], [-5.77, 1.11, 4.318], [0.0, 2.221, 5.104], [-9.616, -1.11, 5.104], [-11.539, 2.221, 5.104], [-5.77, -1.11, 5.104], [-7.693, 2.221, 5.104], [-1.923, 5.552, 5.104], [-3.846, 2.221, 5.104], [-1.917, 5.467, 7.442], [-11.544, 2.289, 7.408], [0.006, 2.266, 7.469], [-7.688, 2.193, 7.471], [-5.804, -1.21, 7.53], [-3.83, 2.171, 7.488], [-9.551, -1.018, 7.41], [-0.112, 6.74, 8.282], [-11.481, 0.065, 8.245], [-3.851, -0.088, 8.216], [-9.59, 3.42, 8.255], [-7.653, 0.006, 8.405], [-1.926, 3.275, 8.378], [-5.756, 3.199, 8.458], [-11.642, -3.775, 10.023], [-12.551, -0.065, 10.679], [-9.481, -1.188, 10.162], [-2.451, 3.554, 10.624], [-0.644, -1.294, 10.749], [-2.924, -0.718, 10.298], [-6.977, 0.036, 11.358], [-5.164, -2.273, 10.914], [-7.993, 2.281, 10.258], [-4.592, 1.282, 10.78], [-1.085, 1.199, 11.431], [-10.269, 1.178, 11.308], [-11.412, -2.047, 11.956], [-7.666, -2.243, 11.926], [-1.035, 3.74, 12.532], [-12.666, -4.309, 13.083], [-9.598, -3.637, 13.078], [-2.748, -0.787, 12.97], [-6.419, 2.298, 13.053], [-3.349, 2.618, 13.248], [-5.798, -0.947, 13.528], [-9.356, -0.323, 13.191], [-12.804, -1.035, 13.864], [-7.847, -2.225, 14.747], [-10.891, -2.408, 15.078], [-1.304, 0.691, 14.568], [-4.184, 0.722, 14.982], [-7.565, 0.748, 14.992], [-11.134, 1.029, 15.023], [-1.082, 4.448, 14.889], [-4.071, -2.239, 15.097], [-9.204, 2.544, 16.274], [-12.805, -3.852, 16.383], [-2.598, -0.671, 16.578], [-5.952, -0.737, 16.547], [-9.363, -0.698, 16.419], [-12.744, -0.639, 16.656], [-2.52, 2.564, 16.448], [-5.865, 2.634, 16.277], [-7.613, -2.456, 18.338], [-10.82, -2.377, 18.367], [-1.031, 1.034, 18.657], [-4.288, 0.959, 18.51], [-7.628, 1.019, 18.385], [-11.011, 1.047, 18.364], [-0.913, 4.351, 18.433], [-4.318, -2.469, 18.519], [-6.155, -0.628, 19.918], [-9.226, -0.574, 19.865], [-12.674, -0.674, 19.813], [-2.458, 3.077, 20.279], [-6.057, 2.376, 20.161], [-9.28, 2.185, 20.162], [-12.63, -3.884, 19.68], [-2.61, -0.827, 20.051]]}, "structure_relaxed_in_r2scan": {"lattice_angstrom": [[0.0, 6.662, 0.0], [-13.463, -3.331, 0.0], [-0.266, -1.5, 34.679]], "species": ["Hf", "Hf", "Hf", "Hf", "Hf", "Hf", "Hf", "Hf", "Si", "Si", "Si", "Si", "Hf", "Hf", "Hf", "Si", "Hf", "Si", "Hf", "Hf", "Hf", "Si", "Si", "Si", "Si", "Si", "Si", "Si", "Si", "Si", "Si", "Si", "Si", "Si", "Si", "Si", "Si", "Si", "Si", "Si", "Si", "Si", "Si", "Si", "Si", "Si", "Si", "Si", "Si", "Si", "Si", "Si", "Si", "Si", "Si", "Si", "Si", "Si", "Si", "Si", "Si", "Si", "Si", "Si", "Si", "Si", "Si", "Si", "Si", "Si", "Si", "Si", "Si", "Si", "Si", "Si", "Si", "Si", "Si", "Si", "Si", "Si", "Si", "Si", "Si", "Si", "Si", "Si", "Si", "Si", "Si", "Si", "Si", "Si", "Si", "Si", "Si", "Si", "Si", "Si", "Si", "Si", "Si", "Si", "Si", "Hf", "Hf", "Hf", "Cu", "Si", "Si", "Si", "Hf", "Hf", "Hf", "Hf", "Si", "Si", "Si", "Si", "Hf", "Hf", "Hf", "Hf", "Hf", "Hf", "Hf", "Hf", "Cu", "Cu", "Cu", "Cu", "Cu", "Cu", "Cu", "Cu", "Hf", "Hf", "Hf", "Hf", "Hf", "Hf", "Hf", "Hf", "Hf", "Hf", "Hf", "Hf", "Hf", "Hf", "Hf", "Hf", "Cu", "Cu", "Cu", "Cu", "Cu", "Cu", "Cu", "Cu"], "cartesian_positions_angstrom": [[-8.015, -1.232, -13.099], [-0.116, 6.127, -13.096], [-10.34, 2.619, -12.824], [-11.195, -0.429, -13.031], [-3.753, 2.635, -12.922], [-4.279, -0.518, -12.93], [-0.716, 2.559, -12.826], [-7.065, 1.776, -12.807], [-5.848, 4.018, -12.05], [-9.901, -1.838, -11.337], [-2.111, 4.722, -11.969], [-6.418, -0.473, -11.127], [-12.661, 1.249, -10.74], [-12.492, -2.079, -10.732], [-9.049, 0.572, -10.689], [-2.343, 2.869, -10.541], [-1.978, 0.328, -10.695], [-10.482, 2.828, -10.163], [-5.155, 1.678, -10.334], [-4.186, 4.766, -10.101], [-7.742, 3.893, -10.173], [-11.515, 0.019, -8.472], [-13.497, 3.354, -8.424], [-7.643, -0.018, -8.446], [-3.741, 0.15, -8.38], [-1.985, 3.423, -8.245], [-9.664, 3.262, -8.027], [-5.77, 3.346, -8.255], [-13.44, 1.154, -7.523], [-11.605, -2.176, -7.485], [-9.592, 0.992, -7.429], [-1.885, 1.184, -7.446], [-5.746, 1.109, -7.481], [-3.885, 4.575, -7.405], [-7.693, 4.477, -7.437], [-7.693, 4.442, -5.104], [-3.846, 4.442, -5.104], [-5.77, 1.11, -5.104], [0.0, 4.442, -5.104], [-1.923, 1.11, -5.104], [-9.616, 1.11, -5.104], [-11.539, -2.221, -5.104], [-5.77, -1.11, -4.318], [-1.923, 5.552, -4.318], [-3.846, 2.221, -4.318], [-11.539, 2.221, -4.318], [0.0, 2.221, -4.318], [-7.693, 2.221, -4.318], [-9.616, -1.11, -4.318], [-5.77, -1.11, -1.963], [-1.923, 5.552, -1.963], [-3.846, 2.221, -1.963], [-11.539, 2.221, -1.963], [0.0, 2.221, -1.963], [-7.693, 2.221, -1.963], [-9.616, -1.11, -1.963], [-3.846, 0.0, -1.178], [0.0, 6.662, -1.178], [-1.923, 3.331, -1.178], [-9.616, 3.331, -1.178], [-11.539, 0.0, -1.178], [-5.77, 3.331, -1.178], [-7.693, 0.0, -1.178], [-3.846, 0.0, 1.178], [0.0, 6.662, 1.178], [-1.923, 3.331, 1.178], [-9.616, 3.331, 1.178], [-11.539, 0.0, 1.178], [-5.77, 3.331, 1.178], [-7.693, 0.0, 1.178], [-1.923, 1.11, 1.963], [-11.539, -2.221, 1.963], [0.0, 4.442, 1.963], [-7.693, 4.442, 1.963], [-9.616, 1.11, 1.963], [-3.846, 4.442, 1.963], [-5.77, 1.11, 1.963], [-1.923, 1.11, 4.318], [-11.539, -2.221, 4.318], [0.0, 4.442, 4.318], [-7.693, 4.442, 4.318], [-9.616, 1.11, 4.318], [-3.846, 4.442, 4.318], [-5.77, 1.11, 4.318], [0.0, 2.221, 5.104], [-9.616, -1.11, 5.104], [-11.539, 2.221, 5.104], [-5.77, -1.11, 5.104], [-7.693, 2.221, 5.104], [-1.923, 5.552, 5.104], [-3.846, 2.221, 5.104], [-1.887, 5.461, 7.436], [-11.499, 2.247, 7.42], [0.022, 2.244, 7.468], [-7.665, 2.175, 7.464], [-5.798, -1.206, 7.53], [-3.835, 2.177, 7.473], [-9.543, -1.036, 7.411], [-0.06, 6.704, 8.299], [-11.477, 0.028, 8.301], [-3.834, -0.091, 8.209], [-9.556, 3.384, 8.278], [-7.664, -0.017, 8.407], [-1.923, 3.251, 8.349], [-5.744, 3.206, 8.472], [-11.585, -3.786, 10.083], [-12.528, -0.077, 10.756], [-9.483, -1.222, 10.196], [-2.428, 3.605, 10.59], [-0.595, -1.259, 10.699], [-2.906, -0.709, 10.302], [-6.876, -0.041, 11.398], [-5.123, -2.285, 10.933], [-7.948, 2.174, 10.275], [-4.497, 1.316, 10.796], [-1.153, 1.229, 11.443], [-10.268, 1.139, 11.409], [-11.347, -2.043, 12.079], [-7.641, -2.36, 11.86], [-1.08, 3.847, 12.516], [-12.729, -4.192, 13.129], [-9.54, -3.727, 13.16], [-2.871, -0.675, 13.016], [-6.414, 2.184, 13.072], [-3.402, 2.741, 13.242], [-5.88, -1.164, 13.605], [-9.165, -0.35, 13.192], [-12.893, -0.923, 13.847], [-7.957, -2.27, 14.874], [-10.78, -2.145, 14.954], [-1.246, 0.665, 14.533], [-4.241, 0.751, 14.957], [-7.684, 0.914, 15.114], [-11.064, 0.981, 15.044], [-1.104, 4.552, 14.872], [-4.038, -2.161, 15.18], [-9.32, 2.645, 16.482], [-12.73, -3.823, 16.432], [-2.579, -0.57, 16.563], [-5.969, -0.615, 16.589], [-9.323, -0.63, 16.574], [-12.698, -0.584, 16.67], [-2.498, 2.611, 16.396], [-5.891, 2.722, 16.317], [-7.554, -2.326, 18.524], [-10.868, -2.322, 18.525], [-1.061, 1.115, 18.616], [-4.23, 1.08, 18.49], [-7.564, 1.063, 18.46], [-11.116, 1.076, 18.511], [-0.964, 4.431, 18.427], [-4.234, -2.401, 18.45], [-5.807, -0.562, 19.808], [-9.294, -0.501, 19.948], [-12.789, -0.634, 19.814], [-2.527, 3.044, 20.27], [-6.01, 2.518, 20.223], [-9.273, 2.39, 19.791], [-12.731, -3.686, 19.888], [-2.612, -0.821, 20.163]]}}, {"contact_face": "(101)", "contact_strains_percent": [5.5, -0.4], "area_angstrom2": 76.9, "formula": "Cu16Hf40Si86", "electron_barrier_eV": 0.23, "hole_barrier_eV": 0.89, "interface_energy_J_per_m2": -0.13, "depth_of_the_deepest_atom_whose_bonding_differs_from_the_bulks_angstrom": 4.0, "k_mesh": [4, 2, 1], "largest_force_eV_per_angstrom": 0.048, "relaxation_settled": true, "thickest_mixed_layer_angstrom": 2.6, "contact_atoms": 56, "contact_atoms_over_3.6_angstrom_from_the_semiconductors": 23, "structure_from_the_learned_potential": {"lattice_angstrom": [[0.0, 6.662, 0.0], [-11.539, 0.0, 0.0], [-3.931, -2.875, 35.322]], "species": ["Hf", "Hf", "Hf", "Hf", "Cu", "Cu", "Cu", "Cu", "Hf", "Hf", "Hf", "Si", "Hf", "Si", "Hf", "Hf", "Si", "Hf", "Si", "Si", "Si", "Si", "Si", "Hf", "Hf", "Si", "Si", "Si", "Si", "Si", "Si", "Si", "Si", "Si", "Si", "Si", "Si", "Si", "Si", "Si", "Si", "Si", "Si", "Si", "Si", "Si", "Si", "Si", "Si", "Si", "Si", "Si", "Si", "Si", "Si", "Si", "Si", "Si", "Si", "Si", "Si", "Si", "Si", "Si", "Si", "Si", "Si", "Si", "Si", "Si", "Si", "Si", "Si", "Si", "Si", "Si", "Si", "Si", "Si", "Si", "Si", "Si", "Si", "Si", "Si", "Si", "Si", "Si", "Si", "Si", "Si", "Si", "Si", "Si", "Si", "Si", "Si", "Si", "Hf", "Hf", "Hf", "Si", "Hf", "Si", "Hf", "Hf", "Hf", "Si", "Si", "Si", "Cu", "Cu", "Cu", "Cu", "Hf", "Hf", "Hf", "Hf", "Hf", "Hf", "Hf", "Hf", "Cu", "Cu", "Cu", "Cu", "Hf", "Hf", "Hf", "Hf", "Hf", "Hf", "Hf", "Hf", "Cu", "Cu", "Cu", "Cu", "Hf", "Hf", "Hf", "Hf"], "cartesian_positions_angstrom": [[-1.149, 3.492, -14.543], [-0.973, 0.14, -14.377], [-6.519, 1.974, -14.64], [-6.53, 5.278, -14.373], [-3.187, 5.343, -14.336], [-8.536, 0.569, -14.061], [-3.048, 1.704, -14.11], [-8.611, 3.391, -13.601], [-4.479, 3.458, -12.889], [-10.402, 1.331, -12.419], [-4.426, 0.086, -12.538], [-8.623, 5.591, -12.455], [-11.101, 4.61, -12.333], [-2.204, 4.951, -12.23], [-7.26, 1.099, -11.503], [-1.841, 2.387, -11.375], [-8.911, 3.193, -11.234], [-6.596, 4.424, -11.02], [-0.353, 0.075, -10.657], [-4.822, 2.167, -10.662], [-2.712, 0.117, -10.429], [-11.044, 3.04, -10.196], [-5.373, 6.568, -10.031], [-9.585, 5.535, -9.851], [-3.752, 4.485, -9.985], [-7.534, 0.08, -8.581], [-1.781, 3.238, -8.532], [-5.741, 3.321, -8.422], [0.001, 6.645, -8.233], [-9.719, 3.258, -8.205], [-3.757, 6.617, -8.113], [-7.671, 4.484, -7.611], [-9.54, 1.031, -7.487], [-5.73, 1.141, -7.458], [-0.043, 4.432, -7.431], [-1.862, 1.162, -7.434], [-3.781, 4.334, -7.39], [-5.77, 1.11, -5.104], [-7.693, 4.442, -5.104], [-1.923, 1.11, -5.104], [-3.846, 4.442, -5.104], [-9.616, 1.11, -5.104], [0.0, 4.442, -5.104], [-3.846, 2.221, -4.318], [-5.77, 5.552, -4.318], [0.0, 2.221, -4.318], [-1.923, 5.552, -4.318], [-7.693, 2.221, -4.318], [-9.616, 5.552, -4.318], [-3.846, 2.221, -1.963], [-5.77, 5.552, -1.963], [0.0, 2.221, -1.963], [-1.923, 5.552, -1.963], [-7.693, 2.221, -1.963], [-9.616, 5.552, -1.963], [-1.923, 3.331, -1.178], [-3.846, 6.662, -1.178], [-9.616, 3.331, -1.178], [0.0, 6.662, -1.178], [-5.77, 3.331, -1.178], [-7.693, 6.662, -1.178], [-1.923, 3.331, 1.178], [-3.846, 6.662, 1.178], [-9.616, 3.331, 1.178], [0.0, 6.662, 1.178], [-5.77, 3.331, 1.178], [-7.693, 6.662, 1.178], [0.0, 4.442, 1.963], [-1.923, 1.11, 1.963], [-7.693, 4.442, 1.963], [-9.616, 1.11, 1.963], [-3.846, 4.442, 1.963], [-5.77, 1.11, 1.963], [0.0, 4.442, 4.318], [-1.923, 1.11, 4.318], [-7.693, 4.442, 4.318], [-9.616, 1.11, 4.318], [-3.846, 4.442, 4.318], [-5.77, 1.11, 4.318], [-9.616, 5.552, 5.104], [0.0, 2.221, 5.104], [-5.77, 5.552, 5.104], [-7.693, 2.221, 5.104], [-1.923, 5.552, 5.104], [-3.846, 2.221, 5.104], [-9.562, 5.49, 7.423], [-5.781, 5.478, 7.454], [-11.472, 2.442, 7.448], [-7.636, 2.215, 7.454], [-1.914, 5.518, 7.454], [-3.734, 2.261, 7.516], [-11.49, 0.157, 7.978], [-3.875, 6.644, 8.165], [-5.721, 3.26, 8.298], [-7.68, 6.654, 8.298], [-9.452, 3.317, 8.504], [-1.86, 3.396, 8.583], [-1.224, 6.582, 9.894], [-9.955, 5.66, 10.035], [-11.353, 2.238, 10.23], [-6.19, 5.048, 10.403], [-3.743, 6.272, 10.498], [-5.472, 1.821, 10.658], [-7.797, 0.558, 10.638], [-1.577, 4.535, 11.47], [-8.448, 2.971, 11.335], [-2.457, 1.559, 11.78], [-4.155, 3.856, 11.842], [-0.105, 0.152, 11.918], [-8.216, 5.389, 12.164], [-10.45, 4.459, 12.438], [-9.553, 0.79, 12.465], [-4.342, 6.067, 12.831], [-4.591, 2.01, 13.27], [-6.787, 0.704, 13.379], [-0.377, 2.465, 13.598], [-6.365, 4.019, 13.535], [-0.565, 5.758, 14.218], [-3.035, 4.017, 14.538], [-9.017, 5.747, 14.671], [-3.006, 0.723, 14.864], [-8.93, 2.503, 14.567], [-11.098, 3.853, 15.819], [-5.23, 5.811, 15.433], [-11.122, 0.981, 15.795], [-5.276, 2.342, 15.654], [-7.294, 4.132, 16.623], [-1.597, 5.721, 16.967], [-7.307, 0.737, 16.576], [-1.559, 2.415, 16.92], [-4.07, 4.056, 17.647], [-9.9, 5.751, 17.525], [-4.098, 0.758, 17.751], [-9.794, 2.379, 17.62], [-0.161, 3.956, 18.876], [-5.951, 5.57, 18.813], [-0.267, 0.871, 19.0], [-6.115, 2.51, 18.645], [-8.274, 4.122, 19.472], [-2.56, 5.785, 19.802], [-8.182, 0.657, 19.448], [-2.441, 2.411, 19.974]]}, "structure_relaxed_in_r2scan": {"lattice_angstrom": [[0.0, 6.662, 0.0], [-11.539, 0.0, 0.0], [-3.882, -2.838, 35.316]], "species": ["Hf", "Hf", "Hf", "Hf", "Cu", "Cu", "Cu", "Cu", "Hf", "Hf", "Hf", "Si", "Hf", "Si", "Hf", "Hf", "Si", "Hf", "Si", "Si", "Si", "Si", "Si", "Hf", "Hf", "Si", "Si", "Si", "Si", "Si", "Si", "Si", "Si", "Si", "Si", "Si", "Si", "Si", "Si", "Si", "Si", "Si", "Si", "Si", "Si", "Si", "Si", "Si", "Si", "Si", "Si", "Si", "Si", "Si", "Si", "Si", "Si", "Si", "Si", "Si", "Si", "Si", "Si", "Si", "Si", "Si", "Si", "Si", "Si", "Si", "Si", "Si", "Si", "Si", "Si", "Si", "Si", "Si", "Si", "Si", "Si", "Si", "Si", "Si", "Si", "Si", "Si", "Si", "Si", "Si", "Si", "Si", "Si", "Si", "Si", "Si", "Si", "Si", "Hf", "Hf", "Hf", "Si", "Hf", "Si", "Hf", "Hf", "Hf", "Si", "Si", "Si", "Cu", "Cu", "Cu", "Cu", "Hf", "Hf", "Hf", "Hf", "Hf", "Hf", "Hf", "Hf", "Cu", "Cu", "Cu", "Cu", "Hf", "Hf", "Hf", "Hf", "Hf", "Hf", "Hf", "Hf", "Cu", "Cu", "Cu", "Cu", "Hf", "Hf", "Hf", "Hf"], "cartesian_positions_angstrom": [[-1.066, 3.438, -14.532], [-0.894, 0.141, -14.45], [-6.48, 1.959, -14.604], [-6.528, 5.226, -14.4], [-3.078, 5.326, -14.319], [-8.474, 0.529, -14.025], [-3.013, 1.667, -14.033], [-8.622, 3.38, -13.608], [-4.436, 3.515, -12.887], [-10.35, 1.357, -12.448], [-4.446, 0.042, -12.567], [-8.613, 5.575, -12.392], [-11.081, 4.565, -12.306], [-2.169, 4.984, -12.195], [-7.283, 1.066, -11.438], [-1.803, 2.397, -11.321], [-8.884, 3.218, -11.239], [-6.586, 4.447, -10.97], [-0.324, 0.057, -10.772], [-4.881, 2.194, -10.683], [-2.694, 0.103, -10.455], [-11.004, 3.024, -10.194], [-5.322, 6.589, -10.049], [-9.623, 5.561, -9.797], [-3.748, 4.482, -9.98], [-7.52, 0.097, -8.622], [-1.77, 3.245, -8.557], [-5.705, 3.309, -8.402], [-0.043, 6.67, -8.266], [-9.69, 3.263, -8.19], [-3.784, 6.609, -8.135], [-7.65, 4.471, -7.623], [-9.568, 1.024, -7.49], [-5.74, 1.13, -7.434], [-0.035, 4.428, -7.445], [-1.897, 1.173, -7.438], [-3.755, 4.334, -7.383], [-5.77, 1.11, -5.104], [-7.693, 4.442, -5.104], [-1.923, 1.11, -5.104], [-3.846, 4.442, -5.104], [-9.616, 1.11, -5.104], [0.0, 4.442, -5.104], [-3.846, 2.221, -4.318], [-5.77, 5.552, -4.318], [0.0, 2.221, -4.318], [-1.923, 5.552, -4.318], [-7.693, 2.221, -4.318], [-9.616, 5.552, -4.318], [-3.846, 2.221, -1.963], [-5.77, 5.552, -1.963], [0.0, 2.221, -1.963], [-1.923, 5.552, -1.963], [-7.693, 2.221, -1.963], [-9.616, 5.552, -1.963], [-1.923, 3.331, -1.178], [-3.846, 6.662, -1.178], [-9.616, 3.331, -1.178], [0.0, 6.662, -1.178], [-5.77, 3.331, -1.178], [-7.693, 6.662, -1.178], [-1.923, 3.331, 1.178], [-3.846, 6.662, 1.178], [-9.616, 3.331, 1.178], [0.0, 6.662, 1.178], [-5.77, 3.331, 1.178], [-7.693, 6.662, 1.178], [0.0, 4.442, 1.963], [-1.923, 1.11, 1.963], [-7.693, 4.442, 1.963], [-9.616, 1.11, 1.963], [-3.846, 4.442, 1.963], [-5.77, 1.11, 1.963], [0.0, 4.442, 4.318], [-1.923, 1.11, 4.318], [-7.693, 4.442, 4.318], [-9.616, 1.11, 4.318], [-3.846, 4.442, 4.318], [-5.77, 1.11, 4.318], [-9.616, 5.552, 5.104], [0.0, 2.221, 5.104], [-5.77, 5.552, 5.104], [-7.693, 2.221, 5.104], [-1.923, 5.552, 5.104], [-3.846, 2.221, 5.104], [-9.589, 5.463, 7.419], [-5.797, 5.483, 7.449], [-11.468, 2.463, 7.458], [-7.638, 2.201, 7.469], [-1.916, 5.525, 7.436], [-3.705, 2.281, 7.513], [-11.512, 0.171, 8.036], [-3.882, 6.656, 8.163], [-5.711, 3.258, 8.284], [-7.691, 6.634, 8.329], [-9.438, 3.307, 8.549], [-1.843, 3.432, 8.619], [-1.256, 6.566, 9.952], [-9.907, 5.735, 10.031], [-11.372, 2.217, 10.23], [-6.215, 5.044, 10.394], [-3.775, 6.265, 10.499], [-5.497, 1.873, 10.654], [-7.757, 0.568, 10.688], [-1.629, 4.524, 11.47], [-8.489, 2.966, 11.29], [-2.491, 1.541, 11.791], [-4.185, 3.852, 11.841], [-0.12, 0.133, 11.94], [-8.248, 5.374, 12.167], [-10.499, 4.485, 12.374], [-9.569, 0.794, 12.489], [-4.35, 6.054, 12.818], [-4.594, 1.995, 13.293], [-6.776, 0.674, 13.4], [-0.401, 2.448, 13.621], [-6.398, 4.011, 13.542], [-0.552, 5.682, 14.246], [-3.041, 3.981, 14.576], [-9.023, 5.736, 14.694], [-2.98, 0.708, 14.87], [-8.915, 2.501, 14.594], [-11.039, 3.832, 15.89], [-5.188, 5.788, 15.458], [-11.055, 0.974, 15.738], [-5.233, 2.312, 15.683], [-7.293, 4.116, 16.612], [-1.568, 5.694, 16.955], [-7.289, 0.72, 16.563], [-1.54, 2.398, 16.896], [-4.006, 4.029, 17.674], [-9.842, 5.735, 17.552], [-4.048, 0.759, 17.777], [-9.723, 2.337, 17.647], [-0.084, 3.968, 18.879], [-5.924, 5.558, 18.828], [-0.246, 0.849, 19.022], [-6.104, 2.509, 18.607], [-8.223, 4.113, 19.496], [-2.465, 5.758, 19.784], [-8.079, 0.643, 19.456], [-2.37, 2.422, 19.95]]}}, {"contact_face": "(001)", "contact_strains_percent": [5.5, 1.5], "area_angstrom2": 64.1, "formula": "Cu12Hf37Si80", "electron_barrier_eV": 0.21, "hole_barrier_eV": 0.91, "interface_energy_J_per_m2": 0.12, "rough_electron_barriers_at_the_semiconductors_upper_and_lower_faces_from_the_field_in_its_middle_eV": [0.09, 0.32], "k_mesh": [4, 4, 1], "largest_force_eV_per_angstrom": 0.098, "relaxation_settled": true, "thickest_mixed_layer_angstrom": 2.0, "contact_atoms": 49, "contact_atoms_over_3.6_angstrom_from_the_semiconductors": 27, "structure_from_the_learned_potential": {"lattice_angstrom": [[0.0, 6.662, 0.0], [-9.616, -3.331, 0.0], [4.597, 2.865, 39.274]], "species": ["Hf", "Hf", "Hf", "Hf", "Hf", "Hf", "Si", "Si", "Si", "Hf", "Hf", "Hf", "Si", "Si", "Hf", "Hf", "Si", "Si", "Si", "Si", "Si", "Si", "Si", "Si", "Si", "Si", "Si", "Si", "Si", "Si", "Si", "Si", "Si", "Si", "Si", "Si", "Si", "Si", "Si", "Si", "Si", "Si", "Si", "Si", "Si", "Si", "Si", "Si", "Si", "Si", "Si", "Si", "Si", "Si", "Si", "Si", "Si", "Si", "Si", "Si", "Si", "Si", "Si", "Si", "Si", "Si", "Si", "Si", "Si", "Si", "Si", "Si", "Si", "Si", "Si", "Si", "Si", "Si", "Si", "Si", "Si", "Si", "Si", "Si", "Si", "Si", "Hf", "Hf", "Si", "Si", "Si", "Si", "Si", "Hf", "Hf", "Hf", "Hf", "Hf", "Hf", "Hf", "Hf", "Hf", "Hf", "Hf", "Hf", "Cu", "Cu", "Cu", "Cu", "Cu", "Cu", "Hf", "Hf", "Hf", "Hf", "Hf", "Hf", "Hf", "Hf", "Hf", "Hf", "Hf", "Hf", "Cu", "Cu", "Cu", "Cu", "Cu", "Cu"], "cartesian_positions_angstrom": [[-7.614, -0.394, -16.422], [-0.458, 5.14, -16.186], [-0.878, 1.832, -16.231], [-4.749, -1.423, -16.214], [-4.188, 1.861, -16.196], [-7.234, 2.879, -16.103], [-2.63, 3.817, -15.436], [-2.535, 0.019, -14.943], [-6.815, -1.701, -14.278], [-9.349, -3.022, -13.695], [-8.545, 0.388, -13.631], [-5.084, 0.454, -13.699], [-6.815, 2.476, -13.512], [-1.458, 4.794, -13.499], [-4.517, 3.843, -13.488], [-2.048, 2.192, -13.403], [-5.726, -1.095, -11.498], [-9.626, -1.179, -11.484], [-7.79, 2.231, -11.36], [-3.894, 2.146, -11.385], [-1.881, 5.525, -11.287], [-7.702, -0.043, -10.687], [-5.798, 3.333, -10.666], [-3.848, -0.056, -10.562], [-1.914, 3.267, -10.575], [-0.008, 6.682, -10.493], [-7.697, 0.006, -8.294], [-5.749, 3.358, -8.283], [-3.842, 0.005, -8.216], [-1.919, 3.304, -8.226], [-9.598, 3.344, -8.165], [-5.775, 1.129, -7.486], [-7.662, -2.201, -7.465], [-3.836, 4.44, -7.462], [-9.61, 1.1, -7.468], [-1.923, 1.105, -7.438], [-7.693, -2.221, -5.104], [-3.846, 4.442, -5.104], [-5.77, 1.11, -5.104], [0.0, 4.442, -5.104], [-1.923, 1.11, -5.104], [-5.77, -1.11, -4.318], [-1.923, 5.552, -4.318], [-3.846, 2.221, -4.318], [-7.693, 2.221, -4.318], [0.0, 2.221, -4.318], [-5.77, -1.11, -1.963], [-1.923, 5.552, -1.963], [-3.846, 2.221, -1.963], [-7.693, 2.221, -1.963], [0.0, 2.221, -1.963], [-3.846, 0.0, -1.178], [0.0, 6.662, -1.178], [-1.923, 3.331, -1.178], [-5.77, 3.331, -1.178], [-7.693, 0.0, -1.178], [-3.846, 0.0, 1.178], [0.0, 6.662, 1.178], [-1.923, 3.331, 1.178], [-5.77, 3.331, 1.178], [-7.693, 0.0, 1.178], [-1.923, 1.11, 1.963], [-7.693, -2.221, 1.963], [0.0, 4.442, 1.963], [-3.846, 4.442, 1.963], [-5.77, 1.11, 1.963], [-1.923, 1.11, 4.318], [-7.693, -2.221, 4.318], [0.0, 4.442, 4.318], [-3.846, 4.442, 4.318], [-5.77, 1.11, 4.318], [0.0, 2.221, 5.104], [-5.77, -1.11, 5.104], [-7.693, 2.221, 5.104], [-1.923, 5.552, 5.104], [-3.846, 2.221, 5.104], [-5.776, -1.092, 7.43], [-9.546, -1.173, 7.434], [-7.791, 2.164, 7.465], [-3.816, 2.222, 7.486], [-1.962, 5.547, 7.483], [-5.856, 3.305, 8.127], [-1.735, 3.307, 8.297], [-7.681, -0.031, 8.299], [-0.071, -0.007, 8.359], [-3.927, 0.063, 8.369], [-3.884, 4.333, 9.455], [-7.454, 2.959, 10.35], [-7.718, -0.038, 10.647], [-1.13, 3.371, 10.64], [-0.656, -0.177, 10.676], [-4.357, -0.067, 10.847], [-4.639, 2.952, 11.451], [-2.569, 1.47, 12.233], [-2.713, 4.893, 12.3], [-9.113, -1.746, 12.405], [-6.056, -1.712, 12.37], [-9.191, 1.487, 12.504], [-6.167, 1.258, 12.553], [-4.333, 3.115, 14.286], [-7.59, 3.183, 14.485], [-1.198, -0.128, 14.506], [-4.311, -0.206, 14.461], [-1.215, 3.159, 14.514], [-7.607, -0.246, 14.634], [-5.787, -1.969, 16.044], [-9.33, -1.89, 16.19], [-2.825, 1.553, 16.14], [-5.85, 1.565, 15.978], [-9.269, 1.556, 16.071], [-2.89, 4.724, 16.088], [-7.581, 3.157, 17.655], [-1.235, -0.223, 17.802], [-4.37, -0.193, 17.756], [-7.578, -0.182, 17.622], [-1.215, 3.174, 17.789], [-4.389, 3.123, 17.812], [-6.072, -1.772, 19.732], [-9.149, -1.804, 19.721], [-2.748, 1.443, 19.861], [-6.1, 1.41, 19.731], [-9.072, 1.467, 19.729], [-2.841, 4.773, 19.917], [-4.48, -0.079, 21.264], [-7.588, -0.476, 21.71], [-1.003, 3.29, 21.228], [-4.715, 3.076, 21.041], [-7.588, 3.278, 21.461], [-0.975, -0.302, 21.154]]}, "structure_relaxed_in_r2scan": {"lattice_angstrom": [[0.0, 6.662, 0.0], [-9.616, -3.331, 0.0], [4.587, 2.81, 39.347]], "species": ["Hf", "Hf", "Hf", "Hf", "Hf", "Hf", "Si", "Si", "Si", "Hf", "Hf", "Hf", "Si", "Si", "Hf", "Hf", "Si", "Si", "Si", "Si", "Si", "Si", "Si", "Si", "Si", "Si", "Si", "Si", "Si", "Si", "Si", "Si", "Si", "Si", "Si", "Si", "Si", "Si", "Si", "Si", "Si", "Si", "Si", "Si", "Si", "Si", "Si", "Si", "Si", "Si", "Si", "Si", "Si", "Si", "Si", "Si", "Si", "Si", "Si", "Si", "Si", "Si", "Si", "Si", "Si", "Si", "Si", "Si", "Si", "Si", "Si", "Si", "Si", "Si", "Si", "Si", "Si", "Si", "Si", "Si", "Si", "Si", "Si", "Si", "Si", "Si", "Hf", "Hf", "Si", "Si", "Si", "Si", "Si", "Hf", "Hf", "Hf", "Hf", "Hf", "Hf", "Hf", "Hf", "Hf", "Hf", "Hf", "Hf", "Cu", "Cu", "Cu", "Cu", "Cu", "Cu", "Hf", "Hf", "Hf", "Hf", "Hf", "Hf", "Hf", "Hf", "Hf", "Hf", "Hf", "Hf", "Cu", "Cu", "Cu", "Cu", "Cu", "Cu"], "cartesian_positions_angstrom": [[-7.637, -0.41, -16.395], [-0.491, 5.172, -16.186], [-0.89, 1.849, -16.246], [-4.757, -1.4, -16.243], [-4.198, 1.904, -16.186], [-7.26, 2.853, -16.148], [-2.628, 3.849, -15.492], [-2.554, 0.04, -14.972], [-6.831, -1.729, -14.29], [-9.331, -2.989, -13.775], [-8.546, 0.423, -13.671], [-5.098, 0.438, -13.754], [-6.79, 2.451, -13.562], [-1.468, 4.857, -13.499], [-4.533, 3.795, -13.547], [-2.054, 2.26, -13.453], [-5.725, -1.103, -11.542], [-9.644, -1.205, -11.521], [-7.81, 2.213, -11.394], [-3.886, 2.149, -11.392], [-1.908, 5.501, -11.27], [-7.707, -0.071, -10.699], [-5.818, 3.313, -10.679], [-3.863, -0.059, -10.549], [-1.919, 3.246, -10.539], [-0.03, 6.661, -10.492], [-7.696, 0.004, -8.305], [-5.756, 3.352, -8.291], [-3.833, 0.001, -8.203], [-1.908, 3.297, -8.202], [-9.599, 3.338, -8.165], [-5.773, 1.121, -7.485], [-7.665, -2.207, -7.464], [-3.836, 4.431, -7.462], [-9.602, 1.097, -7.461], [-1.916, 1.093, -7.424], [-7.693, -2.221, -5.104], [-3.846, 4.442, -5.104], [-5.77, 1.11, -5.104], [0.0, 4.442, -5.104], [-1.923, 1.11, -5.104], [-5.77, -1.11, -4.318], [-1.923, 5.552, -4.318], [-3.846, 2.221, -4.318], [-7.693, 2.221, -4.318], [0.0, 2.221, -4.318], [-5.77, -1.11, -1.963], [-1.923, 5.552, -1.963], [-3.846, 2.221, -1.963], [-7.693, 2.221, -1.963], [0.0, 2.221, -1.963], [-3.846, 0.0, -1.178], [0.0, 6.662, -1.178], [-1.923, 3.331, -1.178], [-5.77, 3.331, -1.178], [-7.693, 0.0, -1.178], [-3.846, 0.0, 1.178], [0.0, 6.662, 1.178], [-1.923, 3.331, 1.178], [-5.77, 3.331, 1.178], [-7.693, 0.0, 1.178], [-1.923, 1.11, 1.963], [-7.693, -2.221, 1.963], [0.0, 4.442, 1.963], [-3.846, 4.442, 1.963], [-5.77, 1.11, 1.963], [-1.923, 1.11, 4.318], [-7.693, -2.221, 4.318], [0.0, 4.442, 4.318], [-3.846, 4.442, 4.318], [-5.77, 1.11, 4.318], [0.0, 2.221, 5.104], [-5.77, -1.11, 5.104], [-7.693, 2.221, 5.104], [-1.923, 5.552, 5.104], [-3.846, 2.221, 5.104], [-5.767, -1.101, 7.415], [-9.526, -1.191, 7.434], [-7.776, 2.154, 7.466], [-3.808, 2.237, 7.479], [-1.949, 5.558, 7.469], [-5.838, 3.31, 8.112], [-1.72, 3.298, 8.282], [-7.666, -0.045, 8.297], [-0.072, -0.024, 8.376], [-3.91, 0.057, 8.366], [-3.86, 4.323, 9.49], [-7.429, 2.983, 10.365], [-7.611, -0.052, 10.63], [-1.219, 3.396, 10.653], [-0.632, -0.167, 10.684], [-4.384, -0.064, 10.818], [-4.641, 3.001, 11.512], [-2.564, 1.459, 12.161], [-2.72, 4.954, 12.302], [-9.087, -1.696, 12.338], [-6.059, -1.687, 12.4], [-9.171, 1.455, 12.467], [-6.152, 1.249, 12.565], [-4.302, 3.126, 14.311], [-7.621, 3.166, 14.461], [-1.166, -0.094, 14.44], [-4.312, -0.214, 14.494], [-1.182, 3.169, 14.458], [-7.628, -0.243, 14.619], [-5.814, -1.995, 16.048], [-9.342, -1.913, 16.222], [-2.796, 1.538, 16.153], [-5.856, 1.596, 15.997], [-9.314, 1.585, 16.116], [-2.81, 4.741, 16.108], [-7.607, 3.183, 17.75], [-1.215, -0.222, 17.859], [-4.384, -0.189, 17.777], [-7.594, -0.134, 17.679], [-1.198, 3.15, 17.815], [-4.395, 3.127, 17.844], [-6.062, -1.737, 19.76], [-9.16, -1.772, 19.768], [-2.769, 1.425, 19.895], [-6.073, 1.42, 19.788], [-9.105, 1.455, 19.79], [-2.839, 4.763, 19.917], [-4.489, -0.123, 21.3], [-7.616, -0.5, 21.769], [-1.042, 3.276, 21.299], [-4.684, 3.099, 21.097], [-7.612, 3.297, 21.465], [-1.005, -0.289, 21.184]]}}], "notes_on_the_results": {"notes": ["at electron barriers under 0.11 eV the Fermi level is inside r²SCAN's own conduction band, whose electrons may hold the barrier up", "in all of its cells the two crystals have mixed, so the interface isn't abrupt: the barrier there is that of the mixed layer found, and not of the contact's own crystal and face, and the interface energy includes the heat of that reaction, as far as this thin cell and short search let it go", "the search could add or remove atoms at the chemical potentials given, as if from a reservoir, and the interface energy includes what that gained; had the two crystals been their only source, with pure elements left over, the same cells would give −0.02 J/m², or less if those elements reacted in turn"]}, "run_times": ["structure search with the learned potential PET-MAD, 4 runs (129 to 171 atoms): 468 to 1,230 s each on 16 vCPUs (AMD EPYC, Intel Xeon).", "r²SCAN relaxation in our DFT code, 3 runs (129 to 160 atoms): 116 to 420 s each on 16 vCPUs (AMD EPYC, Intel Xeon).", "r²SCAN single point in our DFT code (160 atoms): 1,088 s on 16 vCPUs (Intel Xeon).", "r²SCAN single point in our DFT code, 2 runs (129 to 142 atoms): 187 to 210 s each on 16 vCPUs (AMD EPYC)."]}